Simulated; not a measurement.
{"material": "VN on InAlP₂(110)", "family": "semiconductors under one contact", "design": {"semiconductor": "InAlP2", "face": "(110)", "contact": "VN"}, "name": "VN on InAlP₂(110)", "semiconductor": "InAlP2", "semiconductor_face": "(110)", "contact": "VN", "contact_structure": "rock salt", "contact_space_group": "Fm-3m", "spin": "none, so any magnetic order is left out", "terminating_element": null, "segregated_element": null, "method": "Periodic cells of alternating semiconductor and contact, each with two interfaces and its own orientation of the contact, which takes the strain. The learned potential PET-MAD chose each cell's endings and arrangement. Our DFT code then relaxed all but the semiconductor's middle in r²SCAN (PAW, 480 eV). A barrier joins r²SCAN's Fermi level to the bulk's HSE06 band edges through the electrostatic potential in that middle, with spin–orbit coupling in the valence edge. It and the interface energy are means of the cell's two interfaces. The interface energy is against the bulk semiconductor and a bulk supercell of the strained contact that is free to distort, at the chemical potentials given, which are in the middle of any range that is left free, and against the pure element for any added atoms. That supercell has the area in which the cell was searched, and is at least 8 Å thick. The interface energy with no reservoir has each cell at the potentials that favour it least, of those that the two crystals allow with the difference between the two mixed elements held as given. A relaxation has settled once its forces are under 0.12 eV/Å and the next step promises under 0.03 eV, or once they are under 0.35 eV/Å and two steps have gained under 0.03 eV.", "check_against_measurements": {"summary": "The calculated electron barriers were compared with 84 published values, for cleanly laid metals and a few silicides on 16 semiconductors, and their difference between two semiconductors under one contact was 0.42 eV off (root mean square), or 0.38 eV without two partly finished cases. Diamond, SiC, GaN and ZnO were then set aside, as their barriers had been 0.6 to 1.2 eV off in separate checks of changing the contact, and on the other eleven it was 0.30 eV off, against 0.58 eV for predicting none, with barriers that were 0.16 eV too low on average, and nearly 0.4 eV on ZnS, ZnTe and CdTe. The difference between two contacts on one III–V crystal was worse than predicting none, and so was that between two nitrides or other such compounds on Si or Ge. On Ge, counting a later comparison, six of the seven contacts that were calculated under 0.35 eV measure 0.49 to 0.60. The ordered alloys, InAs, GaSb, AlSb, AlP, BP, BAs, BeTe, CdSe, the polar faces of CdS, compound contacts on any of these but Si and Ge, hole barriers, interface energies and the effect of changing the face are unchecked.", "properties": {"electron barrier": {"bar": "missed, with an error in a change of 0.42 eV, against a bar of 0.40 and 1.50 for predicting no change, once two partly finished cases are counted", "least_change_taken_as_resolved": "0.45 eV"}}, "failed": {"a barrier's change between two contacts on one III–V crystal": "an error in a change of 0.22 eV, against a bar of 0.40 and 0.17 for predicting no change", "a barrier's change between two nitrides or other such compounds on Si or Ge": "an error in a change of 0.36 eV, against a bar of 0.40 and 0.26 for predicting no change"}}, "notes": ["every interface is clean and at 0 K; the search lets the outer 3 to 4 Å of each crystal mix, which for a reactive metal can take up most or all of the contact, as that may be only 11 Å thick", "the search is short and can miss the lowest arrangement, and the barriers have no image lowering or band bending", "the k-mesh is shifted to leave out the zone's centre, so states at a band's very edge aren't sampled; a negative barrier means that the Fermi level lies in the band, and its size is rough", "VASP supplied the band edges' small steps from the k-mesh to the true extrema, and the spin–orbit shift", "the two mixed elements' chemical potentials differ as the energies of formation of InP and AlP do, or as nearly as the contact allows", "InAlP₂ is an ordered crystal, which stands for the alloy with equal parts"], "caution": "Some of these results are doubtful; see the notes after them.", "electron_barrier_eV": 1.06, "hole_barrier_eV": 1.17, "hse06_band_gap_eV": 2.23, "interface_energy_J_per_m2": 1.31, "interface_energy_with_no_reservoir_J_per_m2": 1.63, "values_are": "means over the cells", "cells_without_a_result": 0, "barrier_standard_error_eV": 0.1, "barrier_standard_error_is": "from the 0.14 eV by which such a contact's cells usually scatter", "chemical_potentials_against_the_elements_eV": {"In": -0.36, "Al": -1.1, "P": -0.36, "V": -1.15, "N": -1.15}, "cells": [{"contact_face": "(110)", "contact_strains_percent": [-1.8, -2.1], "area_angstrom2": 45.7, "formula": "Al16In14N34P30V33", "electron_barrier_eV": 1.07, "hole_barrier_eV": 1.16, "interface_energy_J_per_m2": 1.18, "rough_electron_barriers_at_the_semiconductors_upper_and_lower_faces_from_the_field_in_its_middle_eV": [0.99, 1.15], "k_mesh": [4, 4, 1], "largest_force_eV_per_angstrom": 0.1, "relaxation_settled": true, "thickest_mixed_layer_angstrom": 0.0, "contact_atoms": 67, "contact_atoms_over_3.6_angstrom_from_the_semiconductors": 50, "structure_from_the_learned_potential": {"lattice_angstrom": [[4.012, 5.692, 0.0], [-4.012, 5.692, 0.0], [-0.034, -3.172, 43.507]], "species": ["V", "V", "V", "N", "N", "N", "N", "V", "N", "N", "N", "N", "V", "V", "V", "V", "V", "V", "V", "N", "N", "N", "N", "P", "Al", "Al", "P", "In", "In", "P", "P", "P", "P", "Al", "Al", "In", "In", "P", "P", "Al", "P", "Al", "P", "In", "In", "P", "P", "Al", "P", "Al", "P", "In", "In", "P", "P", "Al", "P", "Al", "P", "In", "In", "P", "P", "Al", "P", "Al", "P", "P", "P", "In", "In", "Al", "Al", "P", "P", "P", "P", "In", "In", "Al", "Al", "P", "P", "N", "N", "V", "V", "N", "N", "V", "V", "N", "N", "V", "V", "V", "V", "V", "V", "N", "N", "N", "N", "N", "N", "N", "N", "V", "V", "V", "V", "N", "N", "N", "N", "V", "V", "V", "V", "N", "N", "N", "N", "V", "V", "V", "V"], "cartesian_positions_angstrom": [[2.01, 8.233, -18.987], [2.016, 5.163, -18.952], [-2.0, 8.229, -18.95], [0.013, 8.161, -18.814], [0.004, 2.468, -18.814], [0.016, 10.996, -18.883], [0.012, 5.304, -18.882], [-1.996, 5.163, -18.85], [2.018, 6.714, -17.478], [-1.992, 6.707, -17.464], [2.02, 3.87, -17.385], [-1.991, 3.885, -17.409], [-0.012, 6.632, -17.243], [0.038, 0.943, -17.246], [0.029, 9.668, -17.213], [0.001, 3.974, -17.216], [-1.993, 8.032, -16.174], [2.019, 8.127, -16.175], [2.019, 5.368, -16.138], [0.012, 2.447, -16.015], [0.018, 8.138, -16.016], [0.052, 5.267, -15.819], [-0.024, 10.962, -15.819], [2.024, 6.952, -14.028], [0.093, 11.475, -14.013], [-0.056, 5.78, -14.012], [-1.987, 7.093, -13.946], [2.014, 8.542, -12.024], [-1.995, 8.625, -11.99], [-0.019, 4.406, -12.05], [0.04, 10.1, -12.05], [2.014, 6.964, -10.04], [-1.997, 7.013, -10.02], [0.028, 11.39, -10.042], [-0.013, 5.697, -10.043], [2.009, 8.532, -8.03], [-2.003, 8.552, -8.008], [-0.002, 4.406, -8.032], [0.01, 10.098, -8.032], [-4.012, 5.692, -6.018], [-2.006, 6.986, -6.018], [0.0, 5.692, -6.018], [2.006, 6.986, -6.018], [2.006, 2.846, -4.012], [-2.006, 2.846, -4.012], [0.0, 10.09, -4.012], [0.0, 4.398, -4.012], [-4.012, 5.692, -2.006], [-2.006, 6.986, -2.006], [0.0, 5.692, -2.006], [2.006, 6.986, -2.006], [2.006, 2.846, 0.0], [-2.006, 2.846, 0.0], [0.0, 10.09, 0.0], [0.0, 4.398, 0.0], [-4.012, 5.692, 2.006], [-2.006, 6.986, 2.006], [0.0, 5.692, 2.006], [2.006, 6.986, 2.006], [2.006, 2.846, 4.012], [-2.006, 2.846, 4.012], [0.0, 10.09, 4.012], [0.0, 4.398, 4.012], [-4.012, 5.692, 6.018], [-2.006, 6.986, 6.018], [0.0, 5.692, 6.018], [2.006, 6.986, 6.018], [-0.004, 10.085, 8.017], [-0.004, 4.393, 8.016], [2.0, 8.529, 8.037], [-2.011, 8.529, 8.037], [-0.008, 11.369, 10.026], [-0.008, 5.676, 10.026], [1.998, 6.975, 10.048], [-2.013, 6.975, 10.048], [-0.011, 10.078, 12.021], [-0.011, 4.386, 12.021], [1.994, 8.525, 12.071], [-2.018, 8.525, 12.071], [-0.014, 11.558, 13.896], [-0.014, 5.866, 13.896], [1.993, 7.136, 14.197], [-2.019, 7.136, 14.197], [-0.014, 10.727, 15.64], [-0.014, 5.035, 15.64], [-2.022, 5.138, 15.948], [1.99, 5.138, 15.948], [-2.022, 3.575, 17.036], [1.99, 3.576, 17.037], [-0.018, 9.487, 17.201], [-0.017, 3.795, 17.201], [1.994, 6.478, 17.189], [-2.018, 6.478, 17.189], [-0.011, 6.337, 17.301], [-0.011, 0.645, 17.301], [1.985, 7.965, 18.418], [-2.028, 7.963, 18.419], [-2.018, 4.991, 18.591], [1.994, 4.991, 18.591], [-0.016, 7.899, 18.596], [-0.017, 2.207, 18.596], [-0.012, 5.01, 18.722], [-0.012, 10.702, 18.722], [-2.018, 3.548, 20.046], [-2.022, 6.433, 20.111], [1.994, 3.553, 20.048], [1.989, 6.436, 20.121], [-0.015, 6.578, 20.215], [-0.009, 9.143, 20.225], [-0.019, 0.885, 20.216], [-0.012, 3.451, 20.226], [-0.019, 10.713, 21.587], [-0.015, 2.167, 21.754], [-0.017, 5.021, 21.587], [-0.015, 7.859, 21.754], [-2.022, 7.898, 21.537], [1.983, 4.834, 21.594], [1.989, 7.91, 21.558], [-2.028, 4.828, 21.588], [1.993, 6.398, 23.033], [-2.022, 3.55, 23.166], [-2.018, 6.386, 23.007], [1.99, 3.527, 23.152], [-0.017, 3.743, 23.159], [-0.012, 6.333, 23.216], [-0.009, 9.436, 23.158], [-0.006, 0.642, 23.217]]}, "structure_relaxed_in_r2scan": {"lattice_angstrom": [[4.012, 5.692, 0.0], [-4.012, 5.692, 0.0], [0.015, -2.904, 43.668]], "species": ["V", "V", "V", "N", "N", "N", "N", "V", "N", "N", "N", "N", "V", "V", "V", "V", "V", "V", "V", "N", "N", "N", "N", "P", "Al", "Al", "P", "In", "In", "P", "P", "P", "P", "Al", "Al", "In", "In", "P", "P", "Al", "P", "Al", "P", "In", "In", "P", "P", "Al", "P", "Al", "P", "In", "In", "P", "P", "Al", "P", "Al", "P", "In", "In", "P", "P", "Al", "P", "Al", "P", "P", "P", "In", "In", "Al", "Al", "P", "P", "P", "P", "In", "In", "Al", "Al", "P", "P", "N", "N", "V", "V", "N", "N", "V", "V", "N", "N", "V", "V", "V", "V", "V", "V", "N", "N", "N", "N", "N", "N", "N", "N", "V", "V", "V", "V", "N", "N", "N", "N", "V", "V", "V", "V", "N", "N", "N", "N", "V", "V", "V", "V"], "cartesian_positions_angstrom": [[1.994, 8.224, -19.031], [1.998, 5.199, -18.997], [-2.015, 8.245, -18.971], [-0.005, 8.139, -18.808], [-0.013, 2.45, -18.806], [-0.009, 10.988, -18.923], [-0.009, 5.297, -18.93], [-2.016, 5.217, -18.778], [1.995, 6.711, -17.532], [-2.016, 6.718, -17.488], [1.997, 3.865, -17.379], [-2.016, 3.861, -17.409], [0.039, 6.563, -17.271], [-0.058, 0.881, -17.272], [0.032, 9.663, -17.209], [-0.051, 3.995, -17.231], [-2.029, 7.996, -16.191], [2.017, 8.09, -16.198], [2.004, 5.373, -16.148], [0.009, 2.423, -16.056], [-0.024, 8.113, -16.069], [0.043, 5.207, -15.795], [-0.045, 10.903, -15.798], [2.005, 6.964, -14.036], [0.064, 11.467, -14.022], [-0.066, 5.774, -14.022], [-2.007, 7.074, -13.96], [2.006, 8.543, -12.015], [-2.008, 8.608, -11.993], [-0.022, 4.412, -12.047], [0.02, 10.101, -12.049], [2.005, 6.97, -10.037], [-2.006, 7.008, -10.024], [0.014, 11.386, -10.041], [-0.016, 5.694, -10.038], [2.005, 8.53, -8.031], [-2.006, 8.545, -8.017], [-0.006, 4.4, -8.027], [0.005, 10.094, -8.028], [-4.012, 5.692, -6.018], [-2.006, 6.986, -6.018], [0.0, 5.692, -6.018], [2.006, 6.986, -6.018], [2.006, 2.846, -4.012], [-2.006, 2.846, -4.012], [0.0, 10.09, -4.012], [0.0, 4.398, -4.012], [-4.012, 5.692, -2.006], [-2.006, 6.986, -2.006], [0.0, 5.692, -2.006], [2.006, 6.986, -2.006], [2.006, 2.846, 0.0], [-2.006, 2.846, 0.0], [0.0, 10.09, 0.0], [0.0, 4.398, 0.0], [-4.012, 5.692, 2.006], [-2.006, 6.986, 2.006], [0.0, 5.692, 2.006], [2.006, 6.986, 2.006], [2.006, 2.846, 4.012], [-2.006, 2.846, 4.012], [0.0, 10.09, 4.012], [0.0, 4.398, 4.012], [-4.012, 5.692, 6.018], [-2.006, 6.986, 6.018], [0.0, 5.692, 6.018], [2.006, 6.986, 6.018], [0.001, 10.088, 8.02], [0.002, 4.398, 8.021], [2.008, 8.531, 8.03], [-2.006, 8.53, 8.031], [0.002, 11.374, 10.027], [0.003, 5.682, 10.029], [2.008, 6.98, 10.044], [-2.003, 6.98, 10.046], [0.004, 10.095, 12.035], [0.003, 4.401, 12.036], [2.009, 8.564, 12.03], [-2.002, 8.565, 12.031], [0.004, 11.567, 13.911], [0.005, 5.875, 13.91], [2.011, 7.105, 14.112], [-2.001, 7.104, 14.112], [0.004, 10.958, 15.717], [0.004, 5.266, 15.717], [-2.002, 5.437, 16.032], [2.01, 5.437, 16.032], [-2.001, 3.846, 17.092], [2.011, 3.848, 17.094], [0.006, 9.772, 17.322], [0.004, 4.08, 17.321], [2.01, 6.759, 17.318], [-2.002, 6.755, 17.319], [0.005, 6.583, 17.446], [0.002, 0.893, 17.448], [2.013, 8.293, 18.477], [-1.999, 8.291, 18.476], [-1.999, 5.26, 18.695], [2.012, 5.265, 18.694], [0.006, 8.148, 18.749], [0.004, 2.455, 18.75], [0.007, 5.263, 18.881], [0.006, 10.955, 18.881], [-2.001, 3.785, 20.162], [-2.0, 6.684, 20.206], [2.01, 3.797, 20.157], [2.011, 6.68, 20.226], [0.004, 6.798, 20.374], [0.003, 9.413, 20.382], [0.009, 1.104, 20.371], [0.005, 3.724, 20.384], [0.006, 10.968, 21.72], [0.012, 2.415, 21.88], [0.005, 5.277, 21.721], [0.006, 8.108, 21.883], [-1.994, 8.116, 21.635], [2.009, 5.144, 21.666], [2.016, 8.118, 21.663], [-2.002, 5.145, 21.648], [2.015, 6.687, 23.193], [-1.997, 3.834, 23.257], [-1.997, 6.661, 23.146], [2.016, 3.804, 23.247], [-0.003, 4.021, 23.297], [0.004, 6.549, 23.352], [0.029, 9.716, 23.296], [0.019, 0.854, 23.351]]}}, {"contact_face": "(100)", "contact_strains_percent": [3.8, -1.8], "area_angstrom2": 68.5, "formula": "Al18In22N53P39V56", "electron_barrier_eV": 1.06, "hole_barrier_eV": 1.17, "interface_energy_J_per_m2": 1.43, "k_mesh": [6, 2, 1], "largest_force_eV_per_angstrom": 0.263, "relaxation_settled": false, "thickest_mixed_layer_angstrom": 0.0, "contact_atoms": 109, "contact_atoms_over_3.6_angstrom_from_the_semiconductors": 75, "structure_from_the_learned_potential": {"lattice_angstrom": [[0.0, 5.692, 0.0], [-12.035, 0.0, 0.0], [1.959, -2.149, 41.466]], "species": ["N", "N", "N", "N", "V", "N", "N", "V", "N", "V", "N", "V", "V", "V", "V", "V", "V", "V", "V", "V", "V", "N", "N", "V", "V", "V", "N", "N", "N", "N", "N", "N", "In", "P", "P", "P", "In", "In", "P", "P", "P", "Al", "Al", "Al", "In", "In", "In", "P", "P", "P", "Al", "P", "Al", "P", "Al", "P", "In", "In", "In", "P", "P", "P", "Al", "P", "Al", "P", "Al", "P", "In", "In", "In", "P", "P", "P", "Al", "P", "Al", "P", "Al", "P", "In", "In", "In", "P", "P", "P", "Al", "P", "Al", "P", "Al", "P", "P", "P", "P", "In", "In", "In", "Al", "Al", "Al", "P", "P", "P", "In", "In", "In", "P", "In", "P", "P", "N", "N", "V", "N", "V", "N", "N", "V", "V", "V", "V", "V", "V", "V", "V", "N", "V", "V", "N", "N", "V", "N", "V", "V", "N", "N", "N", "N", "V", "N", "N", "N", "N", "N", "N", "N", "N", "V", "V", "V", "V", "V", "V", "V", "V", "N", "N", "N", "N", "N", "N", "N", "N", "V", "V", "V", "V", "V", "V", "V", "V", "N", "N", "N", "N", "N", "N", "N", "N", "V", "V", "V", "V", "V", "V", "V", "V"], "cartesian_positions_angstrom": [[-1.906, 2.015, -16.752], [-2.041, 4.87, -16.736], [-5.079, 2.025, -16.677], [-11.028, 2.028, -16.704], [-0.438, 3.639, -16.69], [-4.942, 4.846, -16.662], [-7.941, 1.997, -16.646], [-3.489, 3.247, -16.687], [-8.038, 4.86, -16.622], [-9.46, 3.295, -16.544], [-10.918, 4.849, -16.655], [-0.437, 0.506, -16.63], [-6.511, 3.617, -16.493], [-3.514, 0.678, -16.622], [-9.501, 0.624, -16.484], [-6.488, 0.479, -16.469], [-1.912, 4.969, -14.845], [-4.954, 1.932, -14.784], [-2.017, 1.926, -14.826], [-10.886, 1.938, -14.788], [-8.034, 1.903, -14.723], [-3.453, 3.443, -14.779], [-0.494, 3.474, -14.767], [-4.898, 5.005, -14.635], [-11.221, 4.961, -14.627], [-7.964, 4.985, -14.559], [-6.463, 3.433, -14.605], [-0.49, 0.674, -14.569], [-9.505, 3.399, -14.602], [-3.435, 0.621, -14.562], [-9.535, 0.562, -14.443], [-6.456, 0.614, -14.431], [-1.997, 2.924, -12.142], [-11.962, 4.508, -12.078], [-4.076, 4.496, -12.077], [-8.008, 4.497, -12.033], [-6.028, 3.007, -11.79], [-10.005, 3.017, -11.809], [-2.0, 1.325, -10.112], [-10.016, 1.275, -10.01], [-6.017, 1.265, -10.0], [-12.041, 5.703, -10.059], [-3.993, 5.695, -10.058], [-8.019, 5.689, -10.005], [-2.001, 2.83, -8.051], [-10.045, 2.862, -8.002], [-5.997, 2.863, -8.0], [-0.011, 4.416, -8.037], [-3.992, 4.413, -8.035], [-8.021, 4.392, -8.011], [-8.024, 0.0, -6.018], [-10.03, 1.294, -6.018], [-4.012, 0.0, -6.018], [-6.018, 1.294, -6.018], [-12.035, 0.0, -6.018], [-2.006, 1.294, -6.018], [-10.03, 2.846, -4.012], [-6.018, 2.846, -4.012], [-2.006, 2.846, -4.012], [-8.024, 4.398, -4.012], [-4.012, 4.398, -4.012], [-12.035, 4.398, -4.012], [-8.024, 0.0, -2.006], [-10.03, 1.294, -2.006], [-4.012, 0.0, -2.006], [-6.018, 1.294, -2.006], [-12.035, 0.0, -2.006], [-2.006, 1.294, -2.006], [-10.03, 2.846, 0.0], [-6.018, 2.846, 0.0], [-2.006, 2.846, 0.0], [-8.024, 4.398, 0.0], [-4.012, 4.398, 0.0], [-12.035, 4.398, 0.0], [-8.024, 0.0, 2.006], [-10.03, 1.294, 2.006], [-4.012, 0.0, 2.006], [-6.018, 1.294, 2.006], [-12.035, 0.0, 2.006], [-2.006, 1.294, 2.006], [-10.03, 2.846, 4.012], [-6.018, 2.846, 4.012], [-2.006, 2.846, 4.012], [-8.024, 4.398, 4.012], [-4.012, 4.398, 4.012], [-12.035, 4.398, 4.012], [-8.024, 0.0, 6.018], [-10.03, 1.294, 6.018], [-4.012, 0.0, 6.018], [-6.018, 1.294, 6.018], [-12.035, 0.0, 6.018], [-2.006, 1.294, 6.018], [-4.032, 4.38, 7.982], [-0.011, 4.393, 8.03], [-8.009, 4.439, 8.079], [-10.007, 2.863, 8.034], [-6.045, 2.817, 8.034], [-2.032, 2.825, 8.042], [-4.073, 5.616, 10.013], [-0.031, 5.751, 9.996], [-7.985, 5.683, 10.15], [-10.01, 1.31, 10.073], [-2.079, 1.287, 10.092], [-5.998, 1.334, 10.113], [-5.151, 3.349, 11.614], [-2.193, 3.131, 11.907], [-10.15, 3.024, 11.949], [-0.092, 4.654, 12.047], [-7.641, 4.346, 12.753], [-4.29, 1.317, 13.371], [-7.545, 1.225, 13.943], [-10.686, 1.316, 14.541], [-1.444, 1.303, 14.536], [-0.144, 5.508, 14.651], [-4.329, 4.145, 14.622], [-5.728, 2.75, 14.616], [-10.655, 4.152, 14.654], [-1.512, 4.132, 14.704], [-9.312, 2.694, 14.671], [-5.671, 5.547, 14.69], [-2.905, 2.689, 14.749], [-2.905, 5.6, 14.791], [-9.387, 5.623, 14.774], [-12.014, 2.739, 14.83], [-7.459, 1.227, 16.396], [-1.486, 1.205, 16.578], [-6.058, 2.709, 16.543], [-4.561, 4.04, 16.648], [-10.499, 1.412, 16.643], [-8.902, 2.719, 16.585], [-5.952, 5.565, 16.575], [-10.445, 4.015, 16.636], [-9.031, 5.575, 16.64], [-4.486, 1.373, 16.626], [-1.467, 4.338, 16.694], [-3.054, 5.579, 16.711], [-11.946, 5.579, 16.688], [-0.041, 2.751, 16.726], [-2.952, 2.72, 16.711], [-7.465, 4.198, 16.752], [-1.442, 1.289, 18.68], [-10.57, 1.325, 18.701], [-7.463, 1.287, 18.606], [-4.565, 1.309, 18.669], [-1.569, 4.149, 18.718], [-10.476, 4.145, 18.678], [-7.567, 4.172, 18.701], [-4.459, 4.114, 18.716], [-12.028, 2.858, 18.797], [-9.015, 2.624, 18.618], [-6.042, 2.832, 18.572], [-3.005, 2.574, 18.735], [-12.05, 5.454, 18.735], [-8.991, 5.722, 18.713], [-5.979, 5.436, 18.574], [-2.992, 5.665, 18.795], [-11.941, 5.566, 20.715], [-9.117, 5.565, 20.689], [-5.948, 5.56, 20.666], [-3.141, 5.571, 20.759], [-12.154, 2.725, 20.738], [-8.932, 2.709, 20.686], [-6.125, 2.718, 20.662], [-2.941, 2.725, 20.717], [-10.538, 1.478, 20.749], [-7.526, 1.146, 20.736], [-4.543, 1.465, 20.776], [-1.528, 1.116, 20.695], [-10.524, 3.965, 20.701], [-7.514, 4.287, 20.81], [-4.566, 3.991, 20.812], [-1.521, 4.328, 20.728], [-10.512, 4.108, 22.741], [-7.56, 4.11, 22.823], [-4.496, 4.137, 22.835], [-1.528, 4.164, 22.756], [-10.512, 1.249, 22.736], [-7.461, 1.277, 22.771], [-4.603, 1.296, 22.796], [-1.532, 1.319, 22.722], [-8.931, 5.599, 22.656], [-6.052, 5.445, 22.668], [-3.044, 5.679, 22.756], [-12.086, 5.634, 22.702], [-9.041, 2.6, 22.711], [-5.997, 2.797, 22.675], [-3.096, 2.648, 22.681], [-11.99, 2.663, 22.704]]}, "structure_relaxed_in_r2scan": {"lattice_angstrom": [[0.0, 5.692, 0.0], [-12.035, 0.0, 0.0], [1.863, -1.946, 41.436]], "species": ["N", "N", "N", "N", "V", "N", "N", "V", "N", "V", "N", "V", "V", "V", "V", "V", "V", "V", "V", "V", "V", "N", "N", "V", "V", "V", "N", "N", "N", "N", "N", "N", "In", "P", "P", "P", "In", "In", "P", "P", "P", "Al", "Al", "Al", "In", "In", "In", "P", "P", "P", "Al", "P", "Al", "P", "Al", "P", "In", "In", "In", "P", "P", "P", "Al", "P", "Al", "P", "Al", "P", "In", "In", "In", "P", "P", "P", "Al", "P", "Al", "P", "Al", "P", "In", "In", "In", "P", "P", "P", "Al", "P", "Al", "P", "Al", "P", "P", "P", "P", "In", "In", "In", "Al", "Al", "Al", "P", "P", "P", "In", "In", "In", "P", "In", "P", "P", "N", "N", "V", "N", "V", "N", "N", "V", "V", "V", "V", "V", "V", "V", "V", "N", "V", "V", "N", "N", "V", "N", "V", "V", "N", "N", "N", "N", "V", "N", "N", "N", "N", "N", "N", "N", "N", "V", "V", "V", "V", "V", "V", "V", "V", "N", "N", "N", "N", "N", "N", "N", "N", "V", "V", "V", "V", "V", "V", "V", "V", "N", "N", "N", "N", "N", "N", "N", "N", "V", "V", "V", "V", "V", "V", "V", "V"], "cartesian_positions_angstrom": [[-1.76, 1.895, -16.715], [-1.909, 4.743, -16.718], [-4.97, 1.912, -16.681], [-10.816, 1.876, -16.621], [-0.296, 3.457, -16.637], [-4.886, 4.775, -16.618], [-7.854, 1.933, -16.652], [-3.374, 3.124, -16.692], [-7.854, 4.721, -16.608], [-9.365, 3.282, -16.495], [-10.761, 4.757, -16.595], [-0.298, 0.339, -16.598], [-6.398, 3.416, -16.464], [-3.386, 0.623, -16.627], [-9.191, 0.443, -16.398], [-6.438, 0.464, -16.458], [-1.725, 4.793, -14.825], [-4.77, 1.836, -14.783], [-1.862, 1.834, -14.745], [-10.811, 1.86, -14.722], [-7.93, 1.763, -14.694], [-3.345, 3.338, -14.757], [-0.311, 3.311, -14.687], [-4.69, 4.969, -14.62], [-11.109, 4.856, -14.585], [-8.038, 4.834, -14.516], [-6.332, 3.261, -14.591], [-0.37, 0.579, -14.503], [-9.329, 3.296, -14.501], [-3.229, 0.501, -14.517], [-9.473, 0.458, -14.347], [-6.353, 0.431, -14.435], [-1.98, 2.858, -12.119], [-11.999, 4.498, -12.056], [-4.025, 4.463, -12.082], [-8.048, 4.467, -11.999], [-6.028, 3.069, -11.784], [-10.047, 2.984, -11.816], [-2.009, 1.316, -10.073], [-10.032, 1.265, -9.998], [-6.014, 1.268, -10.04], [-12.05, 5.694, -10.038], [-3.995, 5.686, -10.064], [-8.025, 5.703, -9.995], [-2.012, 2.835, -8.043], [-10.042, 2.862, -8.012], [-6.002, 2.847, -8.023], [-0.014, 4.402, -8.022], [-4.006, 4.406, -8.034], [-8.018, 4.387, -8.011], [-8.024, 0.0, -6.018], [-10.03, 1.294, -6.018], [-4.012, 0.0, -6.018], [-6.018, 1.294, -6.018], [-12.035, 0.0, -6.018], [-2.006, 1.294, -6.018], [-10.03, 2.846, -4.012], [-6.018, 2.846, -4.012], [-2.006, 2.846, -4.012], [-8.024, 4.398, -4.012], [-4.012, 4.398, -4.012], [-12.035, 4.398, -4.012], [-8.024, 0.0, -2.006], [-10.03, 1.294, -2.006], [-4.012, 0.0, -2.006], [-6.018, 1.294, -2.006], [-12.035, 0.0, -2.006], [-2.006, 1.294, -2.006], [-10.03, 2.846, 0.0], [-6.018, 2.846, 0.0], [-2.006, 2.846, 0.0], [-8.024, 4.398, 0.0], [-4.012, 4.398, 0.0], [-12.035, 4.398, 0.0], [-8.024, 0.0, 2.006], [-10.03, 1.294, 2.006], [-4.012, 0.0, 2.006], [-6.018, 1.294, 2.006], [-12.035, 0.0, 2.006], [-2.006, 1.294, 2.006], [-10.03, 2.846, 4.012], [-6.018, 2.846, 4.012], [-2.006, 2.846, 4.012], [-8.024, 4.398, 4.012], [-4.012, 4.398, 4.012], [-12.035, 4.398, 4.012], [-8.024, 0.0, 6.018], [-10.03, 1.294, 6.018], [-4.012, 0.0, 6.018], [-6.018, 1.294, 6.018], [-12.035, 0.0, 6.018], [-2.006, 1.294, 6.018], [-4.022, 4.376, 7.973], [-0.008, 4.386, 8.024], [-8.001, 4.442, 8.076], [-10.0, 2.863, 8.033], [-6.036, 2.819, 8.036], [-2.021, 2.822, 8.038], [-4.076, 5.662, 9.958], [-0.008, 5.714, 10.012], [-7.979, 5.72, 10.135], [-10.02, 1.324, 10.074], [-2.044, 1.265, 10.074], [-5.984, 1.378, 10.138], [-5.135, 3.426, 11.63], [-2.177, 3.076, 11.897], [-10.149, 3.003, 11.979], [-0.121, 4.614, 12.087], [-7.648, 4.419, 12.684], [-4.261, 1.461, 13.433], [-7.512, 1.278, 13.828], [-10.64, 1.394, 14.615], [-1.434, 1.402, 14.616], [-0.157, 5.631, 14.74], [-4.344, 4.236, 14.593], [-5.762, 2.864, 14.59], [-10.598, 4.233, 14.685], [-1.495, 4.226, 14.743], [-9.216, 2.767, 14.606], [-5.685, 5.616, 14.672], [-2.86, 2.782, 14.816], [-2.924, 5.671, 14.834], [-9.372, 5.703, 14.766], [-11.944, 2.805, 14.882], [-7.431, 1.4, 16.243], [-1.468, 1.205, 16.713], [-6.085, 2.814, 16.538], [-4.544, 4.082, 16.628], [-10.442, 1.578, 16.732], [-8.848, 2.81, 16.574], [-5.989, 5.658, 16.55], [-10.428, 4.07, 16.676], [-8.961, 5.673, 16.61], [-4.554, 1.486, 16.658], [-1.474, 4.46, 16.761], [-3.108, 5.668, 16.714], [-11.887, 5.666, 16.724], [-0.035, 2.824, 16.779], [-2.953, 2.791, 16.745], [-7.459, 4.238, 16.79], [-1.422, 1.37, 18.738], [-10.452, 1.412, 18.736], [-7.481, 1.401, 18.544], [-4.596, 1.411, 18.674], [-1.56, 4.241, 18.748], [-10.404, 4.26, 18.702], [-7.497, 4.273, 18.767], [-4.538, 4.208, 18.674], [-12.005, 2.993, 18.789], [-8.952, 2.838, 18.668], [-6.154, 2.809, 18.641], [-3.019, 2.626, 18.766], [-11.988, 5.488, 18.743], [-8.864, 5.748, 18.713], [-5.984, 5.626, 18.62], [-3.035, 5.789, 18.728], [-11.893, 5.651, 20.731], [-9.039, 5.677, 20.7], [-5.956, 5.68, 20.668], [-3.152, 5.664, 20.703], [-12.132, 2.812, 20.735], [-8.893, 2.83, 20.708], [-6.133, 2.835, 20.675], [-2.919, 2.806, 20.708], [-10.501, 1.593, 20.77], [-7.495, 1.327, 20.635], [-4.557, 1.588, 20.808], [-1.501, 1.157, 20.758], [-10.505, 4.033, 20.72], [-7.508, 4.405, 20.94], [-4.542, 4.052, 20.721], [-1.515, 4.461, 20.766], [-10.458, 4.218, 22.759], [-7.45, 4.13, 22.921], [-4.542, 4.284, 22.805], [-1.468, 4.234, 22.761], [-10.373, 1.354, 22.76], [-7.479, 1.391, 22.764], [-4.508, 1.381, 22.794], [-1.549, 1.398, 22.739], [-8.812, 5.568, 22.648], [-6.17, 5.63, 22.639], [-3.01, 5.57, 22.673], [-11.948, 5.862, 22.727], [-8.98, 2.819, 22.731], [-5.827, 2.831, 22.652], [-3.084, 2.908, 22.646], [-11.966, 2.685, 22.696]]}}], "notes_on_the_results": {"notes": ["the relaxation of cell 2 stopped before it had settled, so those values aren't a fully relaxed interface's", "at this strain the contact's ideal crystal is unstable, and distorts in the cell as it does in the bulk; the interface energy is rough, since a thin film needn't distort just as that bulk does, and each 0.03 eV an atom between them is worth about 0.4 J/m², or 28% of the interface energy", "the search could add or remove atoms at the chemical potentials given, as if from a reservoir, and the interface energy includes what that gained; had the two crystals been their only source, with pure elements left over or the alloy's proportions shifted, the same cells would give 1.63 J/m², or less if those elements reacted in turn"]}, "run_times": ["structure search with the learned potential PET-MAD, 3 runs (127 to 188 atoms): 574 to 944 s each on 16 vCPUs (AMD EPYC).", "r²SCAN relaxation in our DFT code, 2 runs (127 to 188 atoms): 521 to 1,034 s each on 16 vCPUs (AMD EPYC).", "r²SCAN single point in our DFT code (127 atoms): 341 s on 16 vCPUs (Intel Xeon).", "r²SCAN single point in our DFT code (188 atoms): 248 s on 16 vCPUs (AMD EPYC).", "r²SCAN single points of the bulk references in our DFT code (2 atoms): 15 s on 16 vCPUs (Intel Xeon).", "relaxation of the strained bulk contact with the learned potential PET-MAD, 2 runs (2 atoms): 15 to 17 s each on 4 vCPUs (AMD EPYC).", "relaxations of a shaken bulk supercell with the learned potential PET-MAD, 2 runs (48 to 64 atoms): 55 to 83 s each on 16 vCPUs (AMD EPYC).", "r²SCAN relaxation of a bulk supercell of the contact in our DFT code, 2 runs (48 to 64 atoms): 121 to 256 s each on 16 vCPUs (AMD EPYC, Intel Xeon).", "r²SCAN single point of a bulk supercell of the contact in our DFT code, 4 runs (48 to 64 atoms): 16 to 59 s each on 16 vCPUs (AMD EPYC, Intel Xeon)."]}